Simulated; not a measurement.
{"formula": "MnTa2F12", "space_group": "P-1", "property": "band gap and magnetic moments under pressure", "method": {"name": "r²SCAN+U+rVV10 (U = 1.7 eV on Mn), from cells of slightly less and more volume with the shape and atoms relaxed, at 0 K", "program": "dft", "known_error": "In our tests of r²SCAN on nine mostly stiff crystals without moments, the gap's dE/d ln V was on average 1.0 eV from the measured one and its dE/dP 7 meV per GPa, though a soft crystal's error per GPa can be many times that, and those tests say nothing of a magnet's slopes."}, "notes": ["Its molecules, chains or layers are only weakly bound to one another, so the modulus, and any slope per GPa, is rough.", "The slopes leave out spin–orbit coupling, which can change them.", "The remaining notes are on the crystal's structure and ground state.", "In our tests on five chlorides and bromides, the gap in r²SCAN with a U was up to 1.5 eV too narrow. We have tested no fluoride, whose gap may be several eV too narrow.", "With spin–orbit coupling a gap in r²SCAN+U+rVV10 is usually too narrow, so it needn't be nearer the real one than the gap without.", "r²SCAN+U+rVV10 can choose the wrong magnetic order, or give one to a crystal that really has none."], "caution": "The crystal's structure or ground state is in some doubt; see the notes after the results.", "values": {"gap_slope_with_pressure_meV_per_GPa": -104, "gap_slope_with_log_volume_eV": 2.23, "least_direct_gap_slope_with_log_volume_eV": 2.49, "log_moment_slope_with_log_volume": 0.0, "hydrostatic_bulk_modulus_GPa": 21.5}, "structure": {"cell": {"a": 4.993, "b": 5.465, "c": 8.732, "alpha": 74.54, "beta": 90.04, "gamma": 63.54}, "sites": [["Mn", "1a", 0, 0, 0], ["Ta", "2i", 0.2586, 0.5183, 0.7255], ["F", "2i", 0.0293, 0.2617, 0.4534], ["F", "2i", 0.0031, 0.7339, 0.8635], ["F", "2i", 0.0648, 0.2718, 0.7965], ["F", "2i", 0.466, 0.7351, 0.0704], ["F", "2i", 0.4478, 0.7472, 0.7086], ["F", "2i", 0.4662, 0.7323, 0.3723]], "relaxed_in": "r²SCAN+U+rVV10 (U = 1.7 eV on Mn)", "starting_structure": "a guess, made by putting other elements into another crystal's structure, and relaxing or resizing it with learned potentials"}, "ground_state": {"method": "r²SCAN+U+rVV10", "program": "dft", "energy_above_hull_meV_per_atom": 0, "band_gap_eV": 4.26, "band_gap_with_spin_orbit_eV": 4.15, "magnetic_order": "ferromagnetic", "kind_of_order_is_decided_in_this_method": false}, "notes_on_the_results": {"notes": ["With 2% less and more volume (steps of 0.02 in ln V), and the shape and atoms relaxed, in the same magnetic order, the pressure changes by +0.47 and −0.39 GPa, which is a bulk modulus of 21.5 GPa. Each 1% of volume changes a by 0.44%, b by 0.23% and c by 0.37%, and the angles too.", "The r²SCAN+U+rVV10 gap changes by −45 meV when squeezed and by +44 meV when stretched, so dE/d ln V is 2.23 eV and dE/dP is −103.5 meV per GPa.", "The least direct gap changes by −51 meV when squeezed and by +49 meV when stretched, so its dE/d ln V is 2.49 eV and its dE/dP is −115.8 meV per GPa.", "The integral of the spin density's size, which is 0.33 μB per atom, changes by 0.00% when squeezed and by 0.00% when stretched, so d ln m/d ln V is 0.00. The net moment doesn't change.", "The remaining notes are on the crystal's structure and ground state.", "The magnetic order is undecided, since the lowest states are too close to rank with confidence."]}, "run_times": {"this_property": ["r²SCAN+U+rVV10 relaxation in a fixed cell, 11 runs (15 atoms, 210 k-points, spin-polarised): from 27 s (1 step) to 78 s (6 steps) on 16 vCPUs (AMD EPYC), summing to 10 min.", "r²SCAN+U+rVV10 single point with band energies, 3 runs (15 atoms, 210 k-points, bands at 92 k-points, spin-polarised): 23 to 37 s each on 16 vCPUs (AMD EPYC), summing to 89 s.", "Together these used 3.1 vCPU-hours."]}}